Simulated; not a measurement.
{"formula": "RbFeMo2O8", "space_group": "P-3m1", "property": "lattice thermal conductivity", "of": {"temperature_K": 300}, "method": {"name": "harmonic phonons by finite displacements in r²SCAN+U", "program": "Our DFT code for the forces and phonopy 4.13 for the interpolation, with our own scripts for the force constants and sums", "known_error": "In our tests of r²SCAN, 11 of 136 crystals with a measured structure had an imaginary mode, and in 7 crystals whose lowest mode was at 20i to 73i cm⁻¹, VASP's lay within 9 cm⁻¹ of it."}, "notes": ["Its magnetic state has less symmetry than its space group, as has any distortion that comes with it, which can split modes, and where it makes two kinds of one named point, the softer is listed.", "The remaining notes are on the crystal's structure and ground state.", "In our tests on oxides, the gap in r²SCAN with a U missed measured ones by 0.5 eV on average, and was about as often too wide as too narrow.", "r²SCAN+U can choose the wrong magnetic order, or give one to a crystal that really has none."], "caution": "Some of these results are doubtful; see the notes after them.", "structure": {"cell": {"a": 5.708, "c": 7.472}, "sites": [["Rb", "1a", 0, 0, 0], ["Fe", "1b", 0, 0, 0.5], ["Mo", "2d", "1/3", "2/3", 0.2673], ["O", "2d", "1/3", "2/3", 0.0368], ["O", "6i", 0.1623, 0.8377, 0.3413]], "relaxed_in": "r²SCAN+U (U = 2.5 eV on Fe and 2.7 eV on Mo)", "starting_structure": "a calculated one from the Materials Project"}, "values": {"conductivity_W_per_m_K": null}, "ground_state": {"method": "r²SCAN+U", "program": "our DFT code", "energy_above_hull_meV_per_atom": 0, "magnetic_order": "antiferromagnetic", "kind_of_order_is_decided_in_this_method": false}, "notes_on_the_results": {"notes": ["No conductivity was calculated, since the Boltzmann equation needs every phonon to be real.", "There are imaginary modes at 4 of the 6 wavevectors that were calculated. The lowest calculated mode is 29i cm⁻¹ at Γ. It has 100% of its kinetic energy on O, and moves the atoms mostly perpendicular to c. O moves furthest. So the crystal would distort at 0 K, unless zero-point motion prevents it. Heat can make such a structure stable, which harmonic phonons can't show.", "The remaining notes are on the crystal's structure and ground state.", "The magnetic order is undecided, since the lowest states are too close to rank with confidence.", "The gap depends on the order: in r²SCAN+U and on the same k-points, another state, with a net moment of 5.0 μB per formula unit, has a gap that is 0.22 eV narrower."]}, "run_times": {"this_property": ["Our DFT code, r²SCAN+U single point, 101 runs (spin-polarised): from 28 s (24 atoms, 64 k-points) to 1.8 min (48 atoms, 32 k-points) on 16 vCPUs (AMD EPYC), summing to 1.7 h.", "Our DFT code, PBEsol+U single point (24 atoms, 24 k-points, spin-polarised): 22 s on 4 vCPUs (AMD EPYC).", "Our DFT code, PBEsol+U relaxation (24 atoms, 24 k-points, spin-polarised, 5 steps): 8 s on 16 vCPUs (AMD EPYC).", "Our DFT code, PBEsol+U single point (24 atoms, 108 k-points, spin-polarised): 10 s on 16 vCPUs (AMD EPYC).", "Our DFT code, PBEsol+U single point with band energies, 2 runs (24 atoms, 108 k-points, spin-polarised): 22 s (bands at 75 k-points) and 27 s (bands at 41 k-points) on 16 vCPUs (AMD EPYC).", "Our DFT code, PBEsol+U DFPT permittivity and Born charges with their ground state (24 atoms, 45 k-points, 96-point k-mesh for the field's response in a reduced basis, spin-polarised): 4.1 min on 16 vCPUs (AMD EPYC).", "phonopy, phonon spectrum and thermal properties from given force constants (12 atoms): 15 s on 4 vCPUs (Intel Xeon).", "phonopy, phonon density of states from given force constants (12 atoms): 7 s on 4 vCPUs (Intel Xeon).", "Together these used 29 vCPU-hours."]}}